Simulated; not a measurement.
{"formula": "Ba2YInTe5", "space_group": "Cmc2_1", "property": "surface energy and band edges", "of": {"face": "(0 0 1)", "terminations": ["Ba, with Te at 0.78 Å beneath it as cut", "Te, with In at 0.97 Å, Te at 1.94 Å and Y at 2.17 Å beneath it as cut"]}, "method": {"name": "r²SCAN+rVV10 on a slab", "program": "dft"}, "notes": ["The cut breaks 10.9 Ba–Te (3.49 to 3.73 Å) and 2.2 In–Te (2.73 Å) bonds per nm², for the two new faces together.", "The slab's two sides differ, so its energy and stress are their means, and any pair of numbers is in the order of the terminations.", "The slab is bare and stoichiometric. A learned potential (PET-OMat) chose its cut.", "The values leave out spin–orbit coupling.", "The remaining notes are on the crystal's structure and ground state.", "Without spin–orbit coupling, a narrow gap in r²SCAN+rVV10 of a compound of Sb, Te, Hg or Tl can be too wide as well as too narrow.", "With spin–orbit coupling a gap in r²SCAN+rVV10 is usually too narrow, so it needn't be nearer the real one than the gap without."], "caution": "Some of these results are doubtful; see the notes after them.", "structure": {"cell": {"a": 4.545, "b": 20.228, "c": 14.189}, "sites": [["Ba", "4a", 0, 0.1191, 0], ["Ba", "4a", 0, 0.1304, 0.3663], ["Y", "4a", 0, 0.2088, 0.6642], ["In", "4a", 0, 0.444, 0.249], ["Te", "4a", 0, 0.049, 0.6316], ["Te", "4a", 0, 0.2922, 0.0207], ["Te", "4a", 0, 0.3097, 0.3174], ["Te", "4a", 0, 0.3563, 0.681], ["Te", "4a", 0, 0.4956, 0.921]], "relaxed_in": "r²SCAN+rVV10", "starting_structure": "a measured one from the Crystallography Open Database", "slab": {"atoms": 36, "thickness_A": 28.4, "surface_cell": {"a": 4.54, "b": 10.37, "gamma": 77.3}}}, "values": {"mean_surface_energy_J_per_m2": null, "ionisation_energy_eV": null, "electron_affinity_eV": null}, "ground_state": {"method": "r²SCAN+rVV10", "program": "dft", "energy_above_hull_meV_per_atom": 0, "magnetic_order": "none"}, "notes_on_the_results": {"notes": ["As cut, the slab has an electric field inside, from a polar cut or from charge that passes between its sides, and it wasn't relaxed. Another termination of this face needn't have one. Such a field tilts a slab's levels, and makes its energy depend on its thickness. So its figures are unreliable, and none is given as a value."], "on_the_method": {"known_error": "None applies, since it gives no value."}}, "run_times": {"this_property": ["The learned potential PET-OMat, first guess at the structure, which DFT may not use (18 atoms): 8 s on 4 vCPUs (AMD EPYC).", "The learned potential PET-OMat, screening and relaxations of candidate slabs, 4 runs (at most 128 atoms): from 65 s (1 face) to 7.8 min (15 faces) on 16 vCPUs (AMD EPYC), summing to 12 min.", "r²SCAN+rVV10 relaxation in a fixed cell, 6 runs (cell with vacuum): from 50 s (36 atoms, 8 k-points, 6 steps) to 11 min (144 atoms, 4 k-points, 6 steps) on 16 vCPUs, summing to 23 min.", "r²SCAN+rVV10 single point, 22 runs: from 12 s (18 atoms, 22 k-points) to 4.9 min (54 atoms, 48 k-points, cell with vacuum) on 16 vCPUs, summing to 37 min.", "r²SCAN+rVV10 single point, 2 runs (18 atoms): 38 s (20 k-points) and 51 s (30 k-points) on 4 vCPUs (AMD EPYC).", "r²SCAN+rVV10 single point with band energies, 3 runs (cell with vacuum): from 2.7 min (54 atoms, 14 k-points, bands at 18 k-points) to 21 min (144 atoms, 4 k-points, bands at 9 k-points) on 16 vCPUs, summing to 36 min.", "r²SCAN+rVV10 single point with band energies, 2 runs (18 atoms, bands at 1 k-point): 23 s (10 k-points) and 35 s (24 k-points) on 4 vCPUs (AMD EPYC).", "HSE06 single point (18 atoms, 24 k-points): 43 s on 32 vCPUs (Intel Xeon).", "HSE06 single point, 3 runs (cell with vacuum): from 3.2 min (36 atoms, 8 k-points) to 6.2 min (90 atoms, 2 k-points) on 16 vCPUs (AMD EPYC), summing to 13 min.", "Together these used 33 vCPU-hours.", "These runs were for 7 cuts of its faces together."]}}